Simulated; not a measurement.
{"formula": "Tl3Pu2TiTe6", "space_group": "C2/m", "property": "orbital make-up of the electronic states", "method": {"name": "r²SCAN+rVV10, with Löwdin's projections of the states", "program": "our DFT code", "known_error": "In our tests on 61 crystals, our DFT code and VASP agreed within 0.05 eV on a centre and 1 point on a share nine times in ten, but another choice of orbitals often changes a share by 10 to 60% of itself, and typically moves a centre by 0.1 eV, or by 0.3 for an early metal's d and 0.7 for a metal's p."}, "notes": ["Our DFT code projects the states on free atoms' orbitals, made orthogonal by Löwdin's method, and our own script averages over energy, so counts and shares are approximate.", "A shell's centre is the mean energy of the middle 80% of its filled states, over all its element's atoms, and its marks are the means around their 10% and 90% points. Its count includes its share of the bonds, so a formally empty shell has one too.", "Energies are from the valence-band top, and states are counted down to −12 eV, or −17 for Tl 6s, Tl 6p, Pu 6d, Ti 3d, Te 5s and Te 5p. A shell may have gaps between its marks, so its centre is a mean and needn't be a level. Weight in a distant band can pull a mark far out, and the centre too.", "In reality the 5f states of Pu are much changed by spin–orbit coupling and by correlation, which are left out, so their figures are only a rough guide.", "The shares of the highest filled and the lowest empty state are means over any states that are degenerate with them. Those within 0.3 eV can differ, since a flatter band nearby can outweigh that state.", "The rest of the states lies in shells that aren't named, such as most elements' outer s, or in no orbital, as between the atoms. Most metals' empty p shells aren't projected on, so their neighbours' counts and shares take in part of that weight.", "The d shell of Pu is wide enough to take in part of the neighbours' states, so its weight in the filled states can be too high.", "These states are calculated without spin–orbit coupling, which would split Te 5p and Tl 6p, and could mix or swap the make-up of the band edges.", "The remaining notes are on the crystal's structure and ground state.", "A partly filled 5f shell has several states in r²SCAN, and a calculation can end in one that is up to 0.1 eV per atom above the lowest, with another gap and another ranking of the magnetic orders.", "r²SCAN+rVV10 can choose the wrong magnetic order, or give one to a crystal that really has none."], "caution": "The crystal's structure or ground state is in some doubt; see the notes after the results.", "values": {"filled_shells": {"Tl 6s": {"electrons_per_atom": 1.9, "centre_eV": -5.29, "lower_mark_eV": -6.5, "upper_mark_eV": -1.6}, "Tl 6p": {"electrons_per_atom": 1.0, "centre_eV": null, "lower_mark_eV": null, "upper_mark_eV": -1.8}, "Pu 6d": {"electrons_per_atom": 2.1, "centre_eV": null, "lower_mark_eV": null, "upper_mark_eV": -1.5}, "Pu 5f": {"electrons_per_atom": 5.4, "centre_eV": -1.1, "lower_mark_eV": -2.1, "upper_mark_eV": -0.6}, "Ti 3d": {"electrons_per_atom": 2.7, "centre_eV": -1.84, "lower_mark_eV": -4.3, "upper_mark_eV": -0.2}, "Te 5s": {"electrons_per_atom": 1.7, "centre_eV": -11.09, "lower_mark_eV": -11.9, "upper_mark_eV": -9.4}, "Te 5p": {"electrons_per_atom": 4.4, "centre_eV": -2.6, "lower_mark_eV": -4.5, "upper_mark_eV": -1.3}}, "shares_within_0.3_eV_of_the_valence_band_top_percent": {"Ti 3d": 56, "Pu 5f": 20, "Te 5p": 15, "Pu 6d": 3, "Tl 6s": 2, "Tl 6p": 2, "the rest": 2}, "shares_within_0.3_eV_of_the_conduction_band_bottom_percent": {"Pu 5f": 70, "Ti 3d": 17, "Te 5p": 5, "Pu 6d": 3, "Tl 6p": 3, "the rest": 1}, "shares_of_the_highest_filled_state_percent": {"Te 5p": 64, "Tl 6s": 21, "Pu 5f": 12, "Te 5s": 1, "the rest": 1}, "shares_of_the_lowest_empty_state_percent": {"Pu 5f": 86, "Ti 3d": 8, "Tl 6p": 3, "Pu 6d": 1, "Te 5p": 1, "the rest": 1}, "other_spins_edge_below_the_valence_band_top_eV": 0.1, "other_spins_edge_above_the_conduction_band_bottom_eV": 0.78, "top_and_bottom_have_opposite_spins": true}, "structure": {"cell": {"a": 7.581, "b": 13.209, "c": 8.398, "beta": 107.92}, "sites": [["Tl", "2a", 0, 0, 0], ["Tl", "4g", 0, 0.3231, 0], ["Pu", "4h", 0, 0.1634, 0.5], ["Ti", "2d", 0, 0.5, 0.5], ["Te", "4i", 0.264, 0, 0.7204], ["Te", "8j", 0.2228, 0.3454, 0.7074]], "relaxed_in": "r²SCAN+rVV10", "starting_structure": "a calculated one from the Alexandria database"}, "ground_state": {"method": "r²SCAN+rVV10", "program": "our DFT code", "energy_above_hull_meV_per_atom": 23, "magnetic_order": "ferromagnetic"}, "notes_on_the_results": {"notes": ["Part of Tl 6p lies far down, among the s bands, which pull its lower mark down to −11.2 eV, and can pull its centre too, which comes out at −4.37 eV, so neither is given as a value.", "Part of Pu 6d lies far down, among the s bands, which pull its lower mark down to −11.1 eV, and can pull its centre too, which comes out at −4.10 eV, so neither is given as a value.", "The remaining notes are on the crystal's structure and ground state.", "The ground state's moments on plutonium are the spins alone, without the orbital moments that spin–orbit coupling brings. The real moments on plutonium, and their order, may be quite different, or they may vanish.", "Calculated moments can open a gap as narrow as this crystal's in one that is really a metal, as r²SCAN's do in TaSe₂, though a real gap may also be wider."]}, "run_times": {"this_property": ["Our DFT code, r²SCAN+rVV10 single point with density of states (12 atoms, 100 k-points, 567-point k-mesh for the density of states, spin-polarised): 3.7 min on 16 vCPUs (Intel Xeon)."]}}